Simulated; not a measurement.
{"formula": "NaScPuBr6", "space_group": "P-31c", "property": "a calculation that gave no result", "of": {"calculation": "a fit to the energies of spin orders", "settings": {"transition": "Curie"}}, "method": {"name": "a fit to the energies of spin orders, for the crystal as relaxed in r²SCAN+U (U = 1 eV on Pu)", "program": "The DFT code for the ground state"}, "notes": ["The remaining notes are on the crystal's structure and ground state.", "r²SCAN+U can choose the wrong magnetic order, or give one to a crystal that really has none."], "caution": "The crystal's structure or ground state is in some doubt; see the notes after the results.", "structure": {"cell": {"a": 7.178, "c": 13.022}, "sites": [["Na", "2b", 0, 0, 0], ["Sc", "2c", "1/3", "2/3", 0.25], ["Pu", "2d", "2/3", "1/3", 0.25], ["Br", "12i", 0.0295, 0.3621, 0.1284]], "relaxed_in": "r²SCAN+U (U = 1 eV on Pu)", "starting_structure": "a calculated one from the Alexandria database"}, "ground_state": {"method": "r²SCAN+U", "program": "dft", "energy_above_hull_meV_per_atom": 10, "magnetic_order": "ferromagnetic", "kind_of_order_is_decided_in_this_method": false}, "notes_on_the_results": {"notes": ["The calculation in r²SCAN+U (U = 1 eV on Pu) gave no ordering temperature. The couplings were to be fitted to the energies of collinear orders. 12 runs were made, in cells of up to 36 atoms, of which 7 are left out, for moments that changed their sizes or directions. The k-meshes have 16 to 48 points. The order's distortion, which is averaged out of the structure, is left out of these runs too. It lowers the calculated order, so the model can understate that order's stability and its ordering temperature. That leaves too few to fix the couplings, so there are no values. Spins that turn over or change size with their order don't follow a Heisenberg model.", "The remaining notes are on the crystal's structure and ground state.", "The ground state's moments on plutonium are the spins alone, without the orbital moments that spin–orbit coupling brings. The real moments on plutonium, and their order, may be quite different, or they may vanish.", "The magnetic order is undecided, since the lowest states are too close to rank with confidence.", "An order of the f orbitals strains the crystal by up to 0.7% and shifts atoms by up to 0.08 Å, which is averaged out in the structure that is given."]}, "run_times": {"this_calculation": ["r²SCAN+U single point, 5 runs (18 atoms, 48 k-points, spin-polarised): 7.7 to 11 min each on 4 vCPUs (Intel Xeon), summing to 46 min.", "r²SCAN+U single point, 7 runs (36 atoms, 16 k-points, spin-polarised): 4.6 to 24 min each on 16 vCPUs (Intel Xeon), summing to 59 min.", "Together these used 19 vCPU-hours."]}}